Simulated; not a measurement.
{"formula": "Cu8SiS6", "space_group": "Pmn2_1", "property": "refractive index and optical absorption", "method": {"name": "r²SCAN by independent particles, moved to HSE06's gap, without excitons, local fields, phonons or spin–orbit coupling", "program": "dft", "known_error": "In our tests on 54 crystals with direct gaps over 1.2 eV, it missed the refractive index measured below the gap by 3% on average, while Abbe numbers were about a quarter too high, and absorption near the edge was often only half the measured."}, "notes": ["The onsets share the error of HSE06's gap. In our tests on 80 compounds of Cu or Ag, HSE06 missed the measured gap by 0.35 eV on average, and was usually too narrow.", "The remaining notes are on the crystal's structure and ground state.", "r²SCAN puts Cu's and Ag's filled d levels too high, so such a compound's gap is typically 0.6 to 1.1 eV too narrow, and can close."], "caution": "Some of these results are doubtful; see the notes after them.", "structure": {"cell": {"a": 6.986, "b": 6.867, "c": 9.635}, "sites": [["Cu", "2a", 0, 0.1024, 0], ["Cu", "2a", 0, 0.2361, 0.4496], ["Cu", "4b", 0.2069, 0.0246, 0.2261], ["Cu", "4b", 0.2084, 0.614, 0.8234], ["Cu", "4b", 0.2099, 0.6523, 0.1215], ["Si", "2a", 0, 0.7513, 0.4783], ["S", "2a", 0, 0.2813, 0.2159], ["S", "2a", 0, 0.5067, 0.6147], ["S", "2a", 0, 0.7691, 0.9703], ["S", "2a", 0, 0.9954, 0.6099], ["S", "4b", 0.2463, 0.2541, 0.8596]], "relaxed_in": "r²SCAN", "starting_structure": "a calculated one from the Materials Project"}, "values": {"refractive_index_at_long_wavelengths": 2.88, "electronic_permittivity": 8.32, "refractive_index_at_589_nm": 3.24, "refractive_index_at_589_nm_by_polarisation": {"along a": 3.27, "along b": 3.21, "along c": 3.25}, "birefringence_at_long_wavelengths": 0.065, "birefringence_at_589_nm": 0.055, "abbe_number": null, "onset_of_direct_absorption_at_1_per_μm_eV": 2.09, "onset_above_band_gap_eV": 0.09, "onset_of_direct_absorption_at_10_per_μm_eV": 2.87, "direct_absorption_at_589_nm_per_μm": 1.1, "efficiency_of_an_ideal_solar_cell_0.5_μm_thick_by_direct_absorption_percent": 19.9}, "ground_state": {"method": "r²SCAN", "program": "dft", "energy_above_hull_meV_per_atom": 48, "magnetic_order": "none"}, "notes_on_the_results": {"notes": ["Every transition is moved up by 0.85 eV, which makes the least direct gap 1.99 eV, as in HSE06. That is also its band gap.", "The transition across r²SCAN's least direct gap, at Γ, is weak: its Kane energy 2|p|²/m is 0.84 eV, as a mean over polarisations (0.00 along a, 2.5 along b and 0.00 along c). The first transition at that point whose mean Kane energy is 1 eV or more lies 1.61 eV higher.", "Some polarisation reaches 1 per μm at 2.01 eV, and at 2.29 eV all of them do, a spread of 0.28 eV. By axis, it is first reached at 2.29 eV along a, 2.01 eV along b and 2.14 eV along c.", "Up to 9 eV, the mean ε₂, smoothed, has peaks of 10 at 4.7 eV and 9.1 at 8.1 eV.", "Light of 589 nm lies above the direct gap, so the index there is the real part of a complex one, which we haven't tested and which can change fast with the wavelength. The mean index rises by 0.2736 from 656 to 486 nm, for an Abbe number of 8.2, which doesn't count, since the crystal absorbs at or near those wavelengths.", "Sunlight (AM1.5G) offers 14.7 mA/cm² above the band gap of 1.99 eV, of which a film 500 nm thick on a mirror, with no reflection at its front, absorbs 12.8. With only the radiative loss of a perfect absorber with that gap, a film's efficiency would be 19.9%."]}, "run_times": {"this_property": ["HSE06 single point with band energies (30 atoms, 32 k-points, bands at 2 k-points): 92 s on 32 vCPUs (AMD EPYC).", "r²SCAN single point with independent-particle optics, 2 runs (30 atoms, 36 k-points): 1.9 min (1 k-point for the optics, 40 empty bands) and 31 min (96 empty bands) on 4 vCPUs (AMD EPYC).", "Together these used 3.0 vCPU-hours."]}}